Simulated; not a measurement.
{"formula": "CuC10N2H8I2Cl2", "space_group": "P-1", "property": "effective masses", "method": {"name": "r²SCAN+rVV10 without spin–orbit coupling or phonons, as the bare bands' conductivity masses, averaged over each edge's carriers at 300 K", "program": "The DFT code and BoltzTraP2 26.3.1"}, "notes": ["A carrier's mass is the harmonic mean over directions.", "The distance to the next band is the least at one k-point, among the states within 0.1 eV of the edge.", "Spin–orbit coupling on its heavy atoms can change the masses markedly.", "The moments are held in their order, which a real crystal may have lost at 300 K. Another order, even of nearly the same energy, can halve or double a heavy mass.", "Values are capped at 50 mₑ. A heavier mass is only rough, and the interpolation's noise can make it far too light.", "The remaining notes are on the crystal's structure and ground state.", "Without a U, the gap in r²SCAN+rVV10 of a compound with moments on an open d shell can be several times too narrow.", "r²SCAN+rVV10 can choose the wrong magnetic order, or give one to a crystal that really has none."], "caution": "Some of these results are doubtful; see the notes after them.", "values": {"electron_mass_mₑ": "over 50", "electron_masses_by_direction_mₑ": {"at 19° from [111]": "over 50", "at 18° from b": "over 50", "at 14° from a": "over 50"}, "electron_density_of_states_mass_mₑ": 19, "effective_density_of_conduction_states_at_300_K_per_cm3": 2.1e+21, "distance_to_the_next_conduction_band_of_its_spin_eV": 1.43, "hole_mass_mₑ": "over 50", "hole_masses_by_direction_mₑ": {"at 18° from b": 38, "at 19° from [10−1]": "over 50", "at 31° from the normal to the bc plane": "over 50"}, "hole_density_of_states_mass_mₑ": 15, "effective_density_of_valence_states_at_300_K_per_cm3": 1.5e+21, "distance_to_the_next_valence_band_of_its_spin_eV": 0.2}, "structure": {"cell": {"a": 4.003, "b": 8.353, "c": 10.055, "alpha": 91.06, "beta": 93.93, "gamma": 99.29}, "sites": [["N", "2i", 0.0341, 0.1717, 0.8649], ["H", "2i", 0.0874, 0.5087, 0.608], ["H", "2i", 0.1297, 0.4488, 0.1716], ["H", "2i", 0.1559, 0.6745, 0.0087], ["H", "2i", 0.2144, 0.0276, 0.7265], ["Cu", "1a", 0, 0, 0], ["C", "2i", 0.0458, 0.5622, 0.1964], ["C", "2i", 0.0604, 0.6856, 0.1059], ["C", "2i", 0.0709, 0.413, 0.6794], ["C", "2i", 0.1426, 0.1452, 0.7444], ["C", "2i", 0.163, 0.264, 0.6493], ["I", "2i", 0.3089, 0.217, 0.4582], ["Cl", "2i", 0.4208, 0.1569, 0.1343]], "relaxed_in": "r²SCAN+rVV10", "starting_structure": "a measured one from the Crystallography Open Database"}, "ground_state": {"method": "r²SCAN+rVV10", "program": "dft", "energy_above_hull_meV_per_atom": 301, "magnetic_order": "antiferromagnetic"}, "notes_on_the_results": {"notes": ["Electrons: 79 mₑ at 19° from [111], 110 at 18° from b and 410 at 14° from a, with a harmonic mean of 120. Their density-of-states mass, with all bands and valleys, is 19.4 mₑ. At the edge's own wavevector, the next band of its spin lies 1.53 eV higher. Among the states within 0.1 eV of the edge, that vertical distance falls to about 1.43 eV.", "Holes: 38.1 mₑ at 18° from b, 72 at 19° from [10−1] and 110 at 31° from the normal to the bc plane, with a harmonic mean of 61. Their density-of-states mass, with all bands and valleys, is 15.3 mₑ. At the edge's own wavevector, the next band of its spin lies 0.30 eV lower. Among the states within 0.1 eV of the edge, that vertical distance falls to about 0.20 eV.", "The gap of these bands, 1.52 eV, is well under HSE06's, 3.08, but HSE06 can overstate the gaps of such compounds, so either may be the nearer.", "The magnetic cell is twice as large as the crystal's primitive cell. That folds the bands, so the next band can be the same one, brought from another wavevector."], "on_the_method": {"known_error": "We have no test on magnets or on crystals of molecules or on bands as narrow as its electrons' and holes', whose masses depend strongly on the functional, and whose real carriers often hop as small polarons."}}, "run_times": {"this_property": ["r²SCAN+rVV10 single point with band energies, 5 runs (50 atoms, 80 k-points, spin-polarised): from 39 s (bands at 1 k-point) to 2.7 min (bands at 320 k-points) on 16 vCPUs (AMD EPYC), summing to 8.7 min.", "BoltzTraP2, band interpolation and Boltzmann transport (50 atoms, 8 bands, 138 irreducible k-points): 4 s on 4 vCPUs (AMD EPYC).", "Together these used 2.3 vCPU-hours."]}}